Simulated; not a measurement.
{"formula": "Bi2Sb2S3", "space_group": "R-3m", "property": "Seebeck coefficient against doping and temperature", "of": {"carriers": "electrons"}, "method": {"name": "Boltzmann equation at a constant relaxation time, on HSE06's bands with spin–orbit coupling, as our own script fitted them to its levels and r²SCAN's", "program": "The DFT code and BoltzTraP2 26.3.1", "known_error": "In our tests on 16 doped crystals with gaps under 1 eV in r²SCAN, it missed 66 measured coefficients by 20 μV/K in the median, and nine in ten by under 70. Our checks add no k-points between the lines that a note describes, so a value can occasionally be off by several times what they show, above all where many bands cross near an edge, as in a supercell."}, "notes": ["The undoped values hang on the gap, and the coefficient above all on the assumption that electrons and holes have the same relaxation time.", "Each mass is that of one parabolic band with as many electrons and the same conductivity or Seebeck coefficient. Those are of the electrons alone, and count the undoped crystal's own among them.", "The values without an axis are for grains of all orientations side by side.", "While one sign of carrier conducts, the coefficient depends on how the relaxation time changes with energy, and not on its length. The second set of values has scattering in proportion to the density of states, which in doped crystals missed measurements by more, nearly always falling short, and sometimes had the wrong sign.", "Doping only moves the Fermi level in the static crystal's bands, which is crude at 10²¹ per cm³. Phonon drag and polarons are left out, and whether the crystal can be so doped or so heated isn't calculated.", "The remaining notes are on the crystal's structure and ground state.", "The ground state's two gaps alone don't show whether spin–orbit coupling has inverted the bands."], "caution": "Some of these results are doubtful; see the notes after them.", "values": {"net_doping_per_cm3": [1e+18, 1e+19, 1e+20, 1e+21], "seebeck_coefficient_microvolt_per_K": {"300 K": [-353, -203, -92, -43], "600 K": [-45, -194, -181, -72], "900 K": [-40, -73, -196, -94]}, "seebeck_coefficient_with_scattering_by_density_of_states_microvolt_per_K": {"300 K": [-286, -123, 0, -31], "600 K": [-75, -137, -59, -28], "900 K": [-41, -55, -87, -32]}, "seebeck_coefficient_by_axis_microvolt_per_K": {"a": {"300 K": [-355, -204, -94, -40], "600 K": [-47, -196, -182, -70], "900 K": [-37, -70, -195, -93]}, "c": {"300 K": [-348, -200, -87, -51], "600 K": [-40, -188, -180, -79], "900 K": [-51, -83, -198, -96]}}, "conductivity_over_relaxation_time_1e18_per_ohm_m_s": {"300 K": [0.22, 1.9, 12, 61], "600 K": [1.4, 1.8, 9.7, 57], "900 K": [4.7, 4.8, 8.8, 51]}, "conductivity_over_relaxation_time_by_axis_1e18_per_ohm_m_s": {"a": {"300 K": [0.25, 2.2, 14, 71], "600 K": [1.6, 2.1, 11, 66], "900 K": [5.5, 5.6, 10, 59]}, "c": {"300 K": [0.15, 1.3, 8.1, 41], "600 K": [0.96, 1.2, 6.4, 39], "900 K": [3.1, 3.2, 5.9, 35]}}, "undoped_seebeck_coefficient_microvolt_per_K": {"300 K": -20, "600 K": -21, "900 K": -36}, "undoped_seebeck_coefficient_with_scattering_by_density_of_states_microvolt_per_K": {"300 K": -124, "600 K": -62, "900 K": -39}, "undoped_seebeck_coefficient_by_axis_microvolt_per_K": {"a": {"300 K": -26, "600 K": -22, "900 K": -33}, "c": {"300 K": 0, "600 K": -16, "900 K": -48}}, "undoped_conductivity_over_relaxation_time_1e18_per_ohm_m_s": {"300 K": 0.072, "600 K": 1.4, "900 K": 4.7}, "undoped_conductivity_over_relaxation_time_by_axis_1e18_per_ohm_m_s": {"a": {"300 K": 0.082, "600 K": 1.6, "900 K": 5.5}, "c": {"300 K": 0.052, "600 K": 0.96, "900 K": 3.1}}, "undoped_carriers_of_each_sign_per_cm3": {"300 K": 1.9e+17, "600 K": 6.1e+18, "900 K": 3.1e+19}, "fermi_level_above_the_conduction_band_bottom_eV": {"300 K": [-0.05, 0.02, 0.12, 0.29], "600 K": [-0.08, -0.05, 0.08, 0.28], "900 K": [-0.08, -0.07, 0.02, 0.27]}, "conductivity_mass_in_electron_masses": {"300 K": [0.14, 0.15, 0.23, 0.47], "600 K": [0.23, 0.24, 0.29, 0.5], "900 K": [0.34, 0.34, 0.37, 0.55]}, "seebeck_mass_in_electron_masses": {"300 K": [0.43, 0.46, 0.7, 1.4], "600 K": [0.71, 0.72, 0.9, 1.2], "900 K": [0.95, 0.96, 1.0, 1.1]}, "highest_power_factor_over_relaxation_time_1e10_W_per_m_K2_s": {"300 K": 16, "600 K": 40, "900 K": 57}, "doping_at_that_power_factor_per_cm3": {"300 K": 5e+20, "600 K": 4e+20, "900 K": 4e+20}, "seebeck_coefficient_at_that_power_factor_microvolt_per_K": {"300 K": -67, "600 K": -118, "900 K": -143}, "with_a_coefficient_of_at_least_100_microvolt_per_K": {"highest_power_factor_over_relaxation_time_1e10_W_per_m_K2_s": {"300 K": 9.9}, "doping_at_that_power_factor_per_cm3": {"300 K": 7e+19}, "seebeck_coefficient_at_that_power_factor_microvolt_per_K": {"300 K": -100}}, "gap_of_these_bands_eV": 0.2}, "structure": {"cell": {"a": 4.106, "c": 39.88}, "sites": [["Bi", "6c", 0, 0, 0.2882], ["Sb", "6c", 0, 0, 0.1467], ["S", "3a", 0, 0, 0], ["S", "6c", 0, 0, 0.4135]], "relaxed_in": "r²SCAN+rVV10", "starting_structure": "a calculated one, made by putting other elements into a structure from the Materials Project or the Crystallography Open Database and relaxing it with the learned potential PET-OMat"}, "ground_state": {"method": "r²SCAN+rVV10", "program": "dft", "energy_above_hull_meV_per_atom": 36, "magnetic_order": "none"}, "notes_on_the_results": {"notes": ["The bands are r²SCAN's, corrected by a fit to HSE06's own levels at 48 k-points. Near the edges the fit misses a point that is left out of it by about 1 meV, on average.", "The bands have a gap of 0.20 eV. HSE06 was made self-consistent on a thin k-mesh, which can widen a narrow gap by about 0.05 eV.", "The sums count the calculated bands' states within 1.2 eV of the band edges, with BoltzTraP2's limit on the Fermi function's argument (fd._FD_XMAX) set to 60. For the second set, our script finds the mean squared velocity at each energy in bins of 0.005 meV, on up to eight randomly shifted k-meshes.", "BoltzTraP2 interpolated the bands from 3,425 k-points that symmetry leaves distinct, and misses further points near the edges by about 1 meV. The crystal's lattice planes lie up to 13.3 Å apart, so each k-point near a band edge was put on a line of 16 across the zone, at right angles to those planes. As a check, the sums were repeated with lines of half as many, and with a Fourier series that is smoother from one line to the next, and on a coarser mesh of the interpolated bands, each time with other random shifts. That changes the given tables of Seebeck coefficients and conductivities by 1% or less, with a coefficient's size taken as at least 86 μV/K and at most 500.", "If the real crystal has a gap, even HSE06 may leave it too narrow or closed, since the structure was relaxed without one, which can move the bonds that set it.", "The undoped crystal's own electrons and holes change the coefficient by 10 μV/K or more up to 10¹⁸ per cm³ at 300 K, up to 10¹⁹ at 600 K and up to 10²⁰ at 900 K, and the second set's often at heavier doping and lower temperature too. Those values hang on the gap, and on giving electrons and holes the same relaxation time.", "The highest power factor is sought among the dopings of 10¹⁷ to 10²¹ per cm³ that give the coefficient the carriers' own sign, and leave the Fermi level within 0.5 eV of the gap. At 300 K its coefficient is under 100 μV/K in size, so the carriers' own conduction of heat would leave a poor thermoelectric.", "The remaining notes are on the crystal's structure and ground state.", "The crystal's relaxation moved far from the starting structure.", "The ground state's bands, in r²SCAN+rVV10, touch or overlap only slightly, and that functional can close a real gap."]}, "run_times": {"this_property": ["r²SCAN single point, 2 runs (7 atoms): 3 s (64 k-points) and 8 s (256 k-points) on 4 vCPUs.", "r²SCAN single point with band energies, 5 runs (7 atoms, 128 k-points): from 8 s (bands at 20 k-points) to 16 s (bands at 90 k-points) on 4 vCPUs (AMD EPYC), summing to 57 s.", "r²SCAN single point with band energies (7 atoms, 128 k-points, bands at 443 k-points): 14 s on 16 vCPUs (AMD EPYC).", "r²SCAN+SOC single point with band energies, 23 runs (7 atoms, 98 k-points): from 8 s (bands at 16 k-points) to 84 s (bands at 172 k-points) on 16 vCPUs, summing to 14 min.", "r²SCAN+SOC single point with band energies, 2 runs (7 atoms, 98 k-points): 17 s (bands at 10 k-points) and 18 s (bands at 5 k-points) on 4 vCPUs (AMD EPYC).", "Gaussian-process model of a hybrid's correction to the bands, 3 runs: 2 to 3 s each on 4 vCPUs (AMD EPYC), summing to 7 s.", "HSE06+SOC single point with band energies, 2 runs (7 atoms, 25 k-points, light settings): 1.7 min (bands at 19 k-points) and 1.7 min (bands at 24 k-points) on 16 vCPUs (AMD EPYC).", "BoltzTraP2, band interpolation and Boltzmann transport, 4 runs (7 atoms, 6 bands): from 57 s (1,725 irreducible k-points) to 2.5 min (3,425 irreducible k-points) on 4 vCPUs (AMD EPYC), summing to 7.1 min.", "Together these used 5.3 vCPU-hours."]}}